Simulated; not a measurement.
{"formula": "Rb3LaCe2S6", "space_group": "C2/m", "property": "magnetic ground state among collinear orders", "method": {"name": "r²SCAN+rVV10", "program": "dft", "known_error": "On compounds of Ce, Yb and the actinides in our tests, it told rightly whether a magnet has a net moment or is an antiferromagnet in 29 of 41, and gave moments to 30 of 43 that have no magnetic order. Its competing phases and elements may have used any of our builds. Put on one zero, their energies agreed within 0.13 meV per atom in nine of ten, but about one magnetic run in fifty ended in another state."}, "notes": ["The moments are spins alone, and a site's is that within a sphere whose radius is about 0.4 of its atom's shortest bond.", "r²SCAN leaves the 4f electron of trivalent Ce at the Fermi level, which can make an insulator a metal. A partly filled 4f shell has several states in r²SCAN, and a calculation can end in one that is up to 0.1 eV per atom above the lowest.", "The moment on Ce is the spin alone, without the orbital moment, which opposes the spin and is usually larger."], "caution": "Some of these results are doubtful; see the notes after them.", "values": {"magnetic_order": "ferromagnetic", "kind_of_order_is_decided_in_this_method": false, "net_moment_μB_per_formula_unit": 2.0, "magnetisation_T": 0.065, "site_moments_μB": {"Ce": 0.99}, "list_of_orders": [{"order": "spins opposed in all of the Ce–Ce pairs at 4.26 Å and none at 7.98 Å", "energy_meV_per_magnetic_atom": -0.2}, {"order": "parallel spins", "energy_meV_per_magnetic_atom": 0}, {"order": "spins opposed in none of the Ce–Ce pairs at 4.26 Å and all at 7.98 Å", "energy_meV_per_magnetic_atom": 0.0}, {"order": "spins opposed in 1/3 of the Ce–Ce pairs at 4.26 Å and none at 7.98 Å", "energy_meV_per_magnetic_atom": 0.1}]}, "structure": {"cell": {"a": 7.379, "b": 12.782, "c": 7.983, "beta": 107.95}, "sites": [["Rb", "2a", 0, 0, 0], ["Rb", "4g", 0, 0.3335, 0], ["La", "2d", 0, 0.5, 0.5], ["Ce", "4h", 0, 0.1666, 0.5], ["S", "4i", 0.2306, 0, 0.6999], ["S", "8j", 0.2347, 0.3319, 0.6998]], "relaxed_in": "r²SCAN+rVV10", "starting_structure": "a calculated one from the Alexandria database"}, "ground_state": {"method": "r²SCAN+rVV10", "program": "dft", "energy_above_hull_meV_per_atom": 0}, "notes_on_the_results": {"notes": ["By their coarse meshes of k-points, the list's energies can be several meV off.", "The lowest orders that were compared lie within 1 meV per magnetic atom of each other, so in this method the crystal would order only below about 10 K, if at all, unless other pairs of spins couple more strongly.", "The magnetic order is undecided, since the lowest states are too close to rank with confidence. One of them has opposed spins and no net moment, and the values are for another.", "This is the lowest state found from 13 collinear starts. The list's distances and energies, per Ce, are from rougher runs with fewer k-points, on the structure relaxed from parallel spins. With the full k-points, and relaxed only where that promised a gain, the best other state lies 0.4 meV per Ce higher. The gap depends on the order: in r²SCAN+rVV10 and on the same k-points, another state, with opposed spins and no net moment, has a gap that is 0.09 eV wider. The list leaves out further states, from +0.1 up.", "Beside the open 4f shell of trivalent Ce, the gap in r²SCAN+rVV10 usually opens at the 4f levels, and one of this size was typically a third of HSE06's in our tests."]}}